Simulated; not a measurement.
{"fragment": "chd", "formula": "C6H8", "covered_by": "cod*, 2 in the cell, or 1.3 a nm²", "abbreviations": {"cod": "1,5-cyclooctadiene, C8H12", "chd": "1,3-cyclohexadiene, C6H8"}, "face": "Ru(0001)", "about": "Part of a network of reactions for the thermal atomic layer deposition of Ru on itself. The slab was cut from the crystal at rev-vdW-DF2's lattice (a = 2.711, c = 4.276 Å), and is 6.4 Å thick, with its lowest 50% of atoms held. In rev-vdW-DF2's tests of this slab with Cl, CO and an adatom, a finer k-mesh than the energies' moved an energy of adsorption by up to 0.01 eV (0.5%), a wider cell (where the site was the same) by 0.01 eV (0.6%), and more held layers by 0.07 eV (3.3%), where the percentages are of those energies' mean size.", "method": "Plane-wave PAW DFT in our DFT code. rev-vdW-DF2 made the structures and vibrations, from starts that learned potentials proposed, and r²SCAN+rVV10, optB88-vdW and RPBE are single points on those structures. optB88-vdW is close kin to rev-vdW-DF2, so their agreement shows little. RPBE has no dispersion, so it binds large fragments too weakly, to the slab and to each other. A star marks what is adsorbed. Energies are electronic, with no zero-point energy unless they say so. PET-MAD ran with D3 dispersion. The slab is Ru100, with its lowest 50 atoms held, in a cell of 1.59 nm² by 25 Å, with a dipole correction. Its k-mesh is 2×2 shifted for structures and 3×3 shifted for energies, which are extrapolated from a Gaussian smearing of 0.2 eV. Each energy had a search for lower electronic states. rev-vdW-DF2's also tested for a magnet, and the other methods have spin only where it found one. In a bond or a structure the slab's atoms are marked (s) and the layer's (l), and z is from the slab's highest atom under the layer alone. Atoms count as bonded within 1.22 times the sum of their covalent radii plus 0.1 Å, and hollows of different stacking aren't told apart. Wavenumbers are with the slab held still, so by the reduced mass the stretch of a bond to one of its atoms is too low, by up to about half where that atom is much the lighter. The layer is held still too, so the stretch of a heavy atom's bond to one of its light atoms can be several times too low. The layer's copies are spectators, and whatever the equation names is added to them. Every structure has that same count, which stay whole on the slab but are arranged anew, and its energy is taken against the layer alone, as its own search arranged it, which needn't be the lowest way. What is added can squeeze the spectators into the rest of a small cell, which can cost more than on a wide face at this coverage. Only a metal atom that is added, bare or in a complex, may bond to spectators, and not if one of its ligands is their like. Any other bond to one counts as another species, and so as another step. Whether such a layer would form, or last at a process's temperature, isn't tested here.", "the_layer_alone_in_rev-vdW-DF2": {"copies_by_their_bonds": {"C to 2 Ru (×4); H to 1 Ru (×4)": 1, "C to 1 Ru (×4); H to 1 Ru (×2)": 1}}, "known_errors": ["Against 9 binding energies of H, O and small molecules on Ru, Rh and Ir, derived from measurements, the mean absolute error was 0.33 eV (29% of the mean size) in rev-vdW-DF2, 0.49 (43%) in r²SCAN+rVV10, 0.33 (29%) in optB88-vdW and 0.29 (25%) in RPBE. In rev-vdW-DF2, all of them were too strong. RPBE's error is mostly that of NH₃ and two alkanes, which it binds too weakly or not at all. In rev-vdW-DF2, 7 differences between them of over 0.2 eV (0.61 on average) were 25% off, and 100% had the right sign. So rev-vdW-DF2 missed our pass mark (0.2 eV and 25%, with differences under 50% off and 85% right in sign). Trends between faces are barely tested. No measured case had a halogen, a precursor or a large ligand, or was on Mo or a compound.", "That check is of clean faces. Among spectators only two values were checked, water's binding among O on Ru and CO's barrier to burning among O on Rh (with 0.44 of a layer, against the measured 0.5), and the mean absolute error was 0.18 eV (20% of the mean size) in rev-vdW-DF2, 0.33 (37%) in r²SCAN+rVV10, 0.18 (21%) in optB88-vdW and 0.27 (30%) in RPBE. These are too few for a pass.", "A lower arrangement may exist. A fragment that is no step's reactant has seldom had such a start.", "Of 161 random states and tops on covered faces, a search twice as long from another seed found one lower by over 0.1 eV for 29 (18%), by 1.12 eV at most, and only a higher one for 25. It found one for 1 of the 2 that had none.", "In 14 random cases with no spin in the narrower cells, VASP's r²SCAN+rVV10 gave the saddles' heights over their two ends within 0.008 eV of this program's on average (1.0% of their mean size), and 0.04 eV at worst."], "search": "The learned potential PET-MAD relaxed 73 starts, and then 32 changes to the lowest. Some were set aside, as it broke up (5 starts). Another learned potential relaxed the lowest again. DFT relaxed 4 of the proposed structures.", "reaction": "chd(g) → chd*", "its_energy_eV": {"covered": {"rev-vdW-DF2": -2.04, "r²SCAN+rVV10": -2.39, "optB88-vdW": -1.94, "RPBE": -0.26, "range": "2.13 eV, 129% of their mean size (0.45 eV without RPBE)", "signs": "agree"}, "clean": {"rev-vdW-DF2": -2.48, "r²SCAN+rVV10": -2.89, "optB88-vdW": -2.29, "RPBE": -0.72}}, "rise_from_the_clean_face_eV": {"rev-vdW-DF2": 0.43, "r²SCAN+rVV10": 0.5, "optB88-vdW": 0.34, "RPBE": 0.46, "range": "0.16 eV, 37% of their mean size (0.16 eV without RPBE)", "signs": "agree"}, "in_rev-vdW-DF2": {"bonded": "C to 2 Ru; C to 1 Ru (×3); H to 1 Ru", "bonded_on_the_clean_face": "C to 1 Ru (×3); C to 2 Ru; H to 1 Ru", "bonds_to_the_slab_Å": {"C1–Ru(s)": [2.31, 2.53], "C3–Ru(s)": [2.18], "C5–Ru(s)": [2.25], "H8–Ru(s)": [1.9], "C13–Ru(s)": [2.17]}, "own_bonds_Å": {"C1–C3": 1.47, "C3–C5": 1.43, "C5–C7": 1.52, "C7–H8": 1.15, "C7–C10": 1.53, "C1–C13": 1.45, "C10–C13": 1.51}, "bader_charge_e": -0.43, "bader_charges_e": {"C1": -0.17, "C3": -0.11, "C5": -0.12, "C7": 0.01, "C10": 0.06, "C13": -0.11}, "work_function_eV": {"the_layer_alone": 3.68, "with_it": 3.36}, "wavenumbers_cm-1": "80 93 103 202 244 305 382 409 498 521 544 698 748 764 808 827 849 876 919 972 977 1047 1081 1098 1130 1186 1231 1279 1307 1345 1355 1385 1411 1511 2354 2856 2886 2903 2926 3004 3020 3034", "to_the_nearest_spectators_Å": ["H2–H(l) 2.59", "H4–H(l) 2.74"], "structure_Å": "C1 0.00 0.00 1.56; H2 -0.80 -0.74 1.74; C3 -0.37 1.41 1.70; H4 -1.38 1.63 2.08; C5 0.65 2.41 1.75; H6 0.34 3.40 2.11; C7 2.07 2.02 2.13; H8 2.90 2.28 1.37; H9 2.40 2.70 2.93; C10 2.24 0.57 2.56; H11 1.97 0.49 3.64; H12 3.30 0.28 2.47; C13 1.37 -0.41 1.80; H14 1.50 -1.45 2.11; Ru(s) -1.46 -0.26 -0.49; Ru(s) 1.23 -0.32 -0.36; Ru(s) -0.12 2.13 -0.34; Ru(s) 2.62 2.11 -0.50; H(l) -2.73 -2.43 1.36; H(l) -3.82 2.50 2.95"}, "notes": ["Some of the clean face's values are from a cell of another width."], "doubts": ["Some of these results are doubtful; see the notes after them."], "notes_on_the_results": {"doubts": ["In rev-vdW-DF2 1 of 4 starts of chd* didn't stay as they were. The lowest of those became cyclo[CH2CHCHCHCHCH]* + H*, 0.48 eV below the given state, which may be short-lived."]}, "run_times": ["a search for a fragment's layers with the learned potential PET-MAD (260 atoms): 7,534 s on 16 vCPUs (AMD EPYC).", "anneals by molecular dynamics, and relaxations with a learned potential, and not DFT (140 atoms): 61 s on one shared H100.", "relaxations with a learned potential, and not DFT, 2 runs (140 to 154 atoms): 1 to 2 s each on one shared H100.", "rev-vdW-DF2 relaxation of a slab in our DFT code, 9 runs (140 to 154 atoms): 220 to 499 s each on 16 vCPUs (AMD EPYC).", "rev-vdW-DF2 single point on a slab in our DFT code, with a search for lower electronic states, 3 runs (140 to 154 atoms): 154 to 1,573 s each on 16 vCPUs (AMD EPYC, Intel Xeon).", "a search for a fragment's poses with the learned potential PET-MAD (114 atoms): 1,292 s on 16 vCPUs (Intel Xeon).", "a search for a fragment's poses among spectators with the learned potential PET-MAD (154 atoms): 521 s on 16 vCPUs (Intel Xeon).", "r²SCAN+rVV10 single point on a slab in our DFT code, with a search for lower electronic states, 2 runs (140 to 154 atoms): 342 to 619 s each on 16 vCPUs (AMD EPYC).", "optB88-vdW single point on a slab in our DFT code, with a search for lower electronic states, 2 runs (140 to 154 atoms): 105 to 165 s each on 16 vCPUs (AMD EPYC).", "RPBE single point on a slab in our DFT code, with a search for lower electronic states, 2 runs (140 to 154 atoms): 106 to 305 s each on 16 vCPUs (AMD EPYC, Intel Xeon).", "rev-vdW-DF2 force constants of an adsorbate by finite differences in our DFT code, 3 runs (154 atoms): 1,069 to 1,511 s each on 16 vCPUs (AMD EPYC, Intel Xeon)."]}